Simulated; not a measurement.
{"formula": "Pb2CrO5", "space_group": "C2/m", "property": "elastic stiffness", "method": {"name": "r²SCAN, from the stresses under strains of about 1% with the atoms relaxed, at 0 K", "program": "dft", "known_error": "In our tests of r²SCAN on semiconductors and insulators without moments, the bulk modulus was typically 6% from the measured one (167 crystals), and the shear modulus 4%, mostly too high (57)."}, "notes": ["The constants are the independent ones, in Voigt's notation, with x along a and y in the plane of a and b.", "The first three moduli are a polycrystal's, as Hill's means of Reuss's and Voigt's bounds, and they give the sound speeds and the Debye temperature. The hydrostatic bulk modulus is a single crystal's, in the limit of zero pressure. The minimum conductivity is Cahill's estimate of what vibrations alone would carry in the same solid fully disordered, at high temperature, and isn't the crystal's.", "An elastically stable crystal can still have unstable vibrations.", "The values leave out spin–orbit coupling.", "The remaining notes are on the crystal's structure and ground state.", "The gap in r²SCAN is typically 20 to 30% too narrow, by our tests."], "caution": "Some of these results are doubtful; see the notes after them.", "structure": {"cell": {"a": 13.994, "b": 5.705, "c": 7.16, "beta": 114.59}, "sites": [["Pb", "4i", 0.0197, 0, 0.2656], ["Pb", "4i", 0.3576, 0, 0.8897], ["Cr", "4i", 0.3298, 0, 0.3394], ["O", "4g", 0, 0.2478, 0], ["O", "4i", 0.2044, 0, 0.2944], ["O", "4i", 0.403, 0, 0.5897], ["O", "8j", 0.1458, 0.2681, 0.7692]], "relaxed_in": "r²SCAN", "starting_structure": "a measured one from the Crystallography Open Database"}, "values": {"bulk_modulus_GPa": 40.9, "shear_modulus_GPa": 13.8, "young_modulus_GPa": 37.2, "poisson_ratio": 0.35, "elastically_stable": true, "elastic_constants_GPa": {"C11": 88.5, "C12": 33.4, "C13": 20.1, "C22": 78.8, "C23": 17.3, "C33": 68.6, "C44": 3.0, "C55": 26.2, "C66": 11.8, "C15": 4.1, "C25": 4.1, "C35": -15.2, "C46": 1.9}, "density_g_per_cm3": 6.98, "hydrostatic_bulk_modulus_GPa": 39.8, "bulk_modulus_bounds_GPa": [39.8, 41.9], "shear_modulus_bounds_GPa": [8.4, 19.2], "universal_anisotropy_index": 6.5, "bulk_over_shear_modulus": 2.96, "young_moduli_along_x_y_z_GPa": [70.4, 63.6, 52.1], "linear_compressibilities_along_x_y_z_per_TPa": [5.49, 7.42, 12.2], "longitudinal_sound_speed_km_per_s": 2.91, "transverse_sound_speed_km_per_s": 1.41, "mean_sound_speed_km_per_s": 1.58, "debye_temperature_K": 186, "minimum_lattice_thermal_conductivity_W_per_m_K": 0.5}, "measured": ["Measured: density 7.01 g/cm³ (phoenicochroite).", "Measured: density 7.073 g/cm³ (phoenicochroite, from unit cell, X-ray)."], "ground_state": {"method": "r²SCAN", "program": "dft", "energy_above_hull_meV_per_atom": 0, "magnetic_order": "none"}, "notes_on_the_results": {"notes": ["The crystal is so anisotropic that its polycrystal's shear modulus, and what follows from that, is only a rough guide."]}, "run_times": {"this_property": ["r²SCAN relaxation in a fixed cell for the elastic constants, 9 runs (16 atoms, 75 k-points): from 7 s (1 step) to 27 s (6 steps) on 16 vCPUs (AMD EPYC), summing to 3.0 min."]}}